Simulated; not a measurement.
{"formula": "Ba3As2S8", "space_group": "R-3m", "property": "electric field gradients and quadrupole couplings", "method": {"name": "r²SCAN+rVV10", "program": "dft", "known_error": "In our tests on 74 crystals, 83 quadrupole couplings of various elements lay typically 10% from the measured ones, and within 25% four times in five, though small ones can be far off."}, "notes": ["The gradients are for atoms at rest. Vzz is the tensor's principal value of largest size. A coupling is the size of eQVzz/h, for the isotope's tabulated quadrupole moment Q (Stone, IAEA, INDC(NDS)-0833, 2021). A site's number counts its element's sites in the structure's order.", "The remaining notes are on the crystal's structure and ground state.", "The gap in r²SCAN+rVV10 is typically 20 to 30% too narrow, by our tests."], "structure": {"cell": {"a": 6.718, "c": 26.252}, "sites": [["Ba", "3a", 0, 0, 0], ["Ba", "6c", 0, 0, 0.2119], ["As", "6c", 0, 0, 0.4095], ["S", "6c", 0, 0, 0.3278], ["S", "18h", 0.1578, 0.8422, 0.1028]], "relaxed_in": "r²SCAN+rVV10", "starting_structure": "a calculated one from the Open Quantum Materials Database"}, "values": {"sites": {"Ba1": {"Vzz_1e21_V_per_m2": -11.7, "asymmetry": 0.0, "isotope": "137Ba", "quadrupole_coupling_size_MHz": 66.8, "highest_NQR_line_MHz": 33.4}, "Ba2": {"Vzz_1e21_V_per_m2": 4.03, "asymmetry": 0.0, "isotope": "137Ba", "quadrupole_coupling_size_MHz": 23.0, "highest_NQR_line_MHz": 11.5}, "As": {"Vzz_1e21_V_per_m2": -0.47, "asymmetry": 0.0, "Vzz_axis": "along c (towards a neighbouring S)", "isotope": "75As", "quadrupole_coupling_size_MHz": 3.56, "highest_NQR_line_MHz": 1.78}, "S1": {"Vzz_1e21_V_per_m2": 21.5, "asymmetry": 0.0, "isotope": "33S", "quadrupole_coupling_size_MHz": 36.1, "highest_NQR_line_MHz": 18.0}, "S2": {"Vzz_1e21_V_per_m2": 20.4, "asymmetry": 0.12, "isotope": "33S", "quadrupole_coupling_size_MHz": 34.2, "highest_NQR_line_MHz": 17.1}}}, "ground_state": {"method": "r²SCAN+rVV10", "program": "dft", "energy_above_hull_meV_per_atom": 42, "magnetic_order": "none"}, "notes_on_the_results": {"notes": ["By Löwdin's projections, As's p orbital along the axis of Vzz holds 0.90 electrons, and the two across it 0.91 each on average. These counts move charge from anions to cations, so they compare only between sites with like neighbours, and to about 0.03 electron. In our tests an imbalance of under 0.2 electron followed the gradient poorly.", "The remaining notes are on the crystal's structure and ground state.", "The crystal lies 42 meV per atom above another structure of this formula, one built by analogy with a form of Ba₃P₂S₈, in space group P2_1/c."]}, "run_times": {"this_property": ["r²SCAN+rVV10 single point with electric field gradients (13 atoms, 196 k-points): 16 s on 4 vCPUs (AMD EPYC).", "r²SCAN+rVV10 single point (13 atoms, 196 k-points): 21 s on 4 vCPUs (AMD EPYC).", "Together these used 2.5 vCPU-minutes."]}}